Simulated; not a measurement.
{"material": "LaAl₀.₂₅Ga₀.₇₅O₃/KSbO₃ on SrTiO₃(001)", "family": "junctions of perovskite oxides", "design": {"substrate": "SrTiO3", "face": "001", "first": "LaAl0.25Ga0.75O3", "second": "KSbO3"}, "method": "PAW at 520 eV. Each layer is relaxed in r²SCAN as a strained bulk crystal. Its band edges are those of a dielectric-dependent hybrid, which is PBE0 with its share of exact exchange set once to the inverse of the layer's electronic permittivity in r²SCAN. r²SCAN adds the shifts from a finer k-mesh and from spin–orbit coupling. The potentials at the atoms of an r²SCAN superlattice line up the two layers, whose middles are held while the interfaces relax, and the barriers are the mean of its two interfaces'.", "check_against_measurements": {"summary": "The barrier for holes was compared with five measured junctions (Schafranek et al., 2011; Treske et al., 2015; Baniecki et al., 2017; Kim et al., 2019; Hoffmann et al., 2026), which are too few for a verdict. Two of the five are photoemission values that their authors think 0.3 and 0.4 eV too small, and two more junctions were left out since laboratories disagree. Its mean error was 0.58 eV in a value, more than the measured values' mean size of 0.34 eV, and 0.43 eV in a change between two junctions, which beats predicting no change (0.73 eV) only through one of the five. Two barriers calculated as 1.1 eV were measured as 0.16 and 0.30 eV, and one calculated as −0.54 eV as 0.15 eV. HSE06, which hadn't been chosen beforehand, did better on the same five, with 0.37 eV in a value and 0.16 eV in a change. The barrier for electrons did worse than predicting no change, with a mean error of 1.2 eV on six junctions, whose values were derived from valence offsets and gaps, or from tunnelling fits that their authors call underestimates (Kim et al., 2017 and 2019; Cho et al., 2021). Alloys and the gaps are unchecked.", "properties": {"barrier for holes": {"bar": "missed, with too few cases, an error in a change of 0.43 eV, against a bar of 0.35 and 0.73 for predicting no change, and an error in a value of 0.58 eV, against a bar of 0.17", "least_change_taken_as_resolved": "0.75 eV"}}, "failed": {"barrier for electrons": "an error in a change of 0.83 eV, against a bar of 0.13 and 0.27 for predicting no change"}}, "no_result": "The superlattice has next to no gap in r²SCAN, so electrons cross between its layers, and its potential doesn't give the offsets.", "run_times": ["r²SCAN relaxation of a strained layer in the DFT code, 4 runs (20 atoms): 24 to 76 s each on 16 vCPUs (AMD EPYC, Intel Xeon).", "r²SCAN bands and permittivity of a strained layer in the DFT code, 2 runs (20 atoms): 67 to 105 s each on 16 vCPUs (AMD EPYC, Intel Xeon).", "r²SCAN relaxation of the superlattice (120 atoms): 273 s on 16 vCPUs (Intel Xeon)."]}